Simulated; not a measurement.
{"formula": "TiCoSb", "space_group": "F-43m", "property": "point defect", "of": {"defect": "Sb vacancy"}, "method": {"name": "DD-RSH-CAM supercell at one k-point, with the atoms held where r²SCAN left them after a search in PBEsol, and corrected for its size", "program": "VASP 6.6.1, with our DFT code for the band gap and the permittivities, and pydefect 0.10.1 for the correction", "known_error": "This sort of defect wasn't checked systematically, but donors' levels deeper than 0.1 eV were 0.4 eV from measured ones on average, and anion vacancies' 0.2 eV."}, "notes": ["The remaining notes are on the crystal's structure and ground state.", "The gap in r²SCAN is typically 20 to 30% too narrow, by our tests."], "caution": "Some of these results are doubtful; see the notes after them.", "values": {}, "structure": {"cell": {"a": 5.853}, "sites": [["Ti", "4a", 0, 0, 0], ["Co", "4c", 0.25, 0.25, 0.25], ["Sb", "4b", 0.5, 0.5, 0.5]], "relaxed_in": "r²SCAN", "starting_structure": "a calculated one from the Materials Project"}, "ground_state": {"method": "r²SCAN", "program": "our DFT code", "energy_above_hull_meV_per_atom": 0, "magnetic_order": "none"}, "notes_on_the_results": {"notes": ["Charges from +3 to −3 were calculated, in a supercell of 48 atoms whose images lie 10.1 Å apart. There, at one mean-value k-point, away from Γ, VASP relaxed 17 defect structures with PBEsol, and then, with r²SCAN, the best at each charge that the defect held. A relaxation stops, often at its first step in the second functional, once it is predicted to gain under 4 meV more in the first or 8 meV in the second, and that gain is counted. One that runs out of steps may have up to 50 meV left. The size correction (after Kumagai and Oba) uses a static permittivity of 29.", "VASP then ran DD-RSH-CAM on four of the defect's structures and on the perfect cell, with the atoms held. Those are the states that were stable in r²SCAN or might become so, and the hybrid hasn't tested any other charge. The valence-band top is the perfect cell's highest level, moved by r²SCAN's step from its k-point to the true top, and the gap of 1.0 eV is DD-RSH-CAM's by our DFT code. These values leave out spin–orbit coupling, which narrows the ground state's gap by 0.02 eV. DD-RSH-CAM's share of exact exchange falls from 100% at short range to 5% at long range, which is the inverse of the crystal's electronic permittivity, and is half way between at 0.3 Å. Where a band edge is made of d levels whose shell isn't full, DD-RSH-CAM's gap can be far too wide: by 1 to 3 eV in the monoxides from MnO to NiO (Liu et al., 2020, J. Phys.: Condens. Matter 32, 015502). In our tests it is 0.7 eV too wide in TiO₂, whose shell is empty, and in LiCoO₂, whose cobalt has no moment, it is 6.5 eV where HSE06 gives 4.2.", "Its levels in DD-RSH-CAM aren't settled, since not every run finished soundly.", "Counting from the valence-band top, the study from r²SCAN's energies, in HSE06's gap of 1.4 eV, has (+1/−1) unsettled at 0.77 eV; (−1/−2) at 0.92 eV; (−2/−3) at 1.23 eV. That puts (−1/−2) 0.48 eV and (−2/−3) 0.18 eV below HSE06's conduction-band bottom. Not all of that study's levels are settled.", "These further numbers aren't settled. By DD-RSH-CAM's own states, at +1, −1 and −3, (−1/−3) lies 0.18 eV above the valence-band top. The energy of so spread a hole depends on the cell. At its one k-point, the perfect crystal's highest filled level lies 0.21 eV below the valence-band top, and the hole gains up to 0.11 eV by exchange with itself."]}, "run_times": {"this_property": ["Our DFT code, r²SCAN DFPT permittivity and Born charges with their ground state (3 atoms, 7×7×7 k-mesh, further k-points of its own for the field's response): 6 s on 4 vCPUs (Intel Xeon 6975P-C).", "Our DFT code, RPA@r²SCAN dielectric matrix at one q-point with its ground state (3 atoms, 2×2×2 k-mesh, 450 empty bands, 150 eV screening cutoff): 4 s on 4 vCPUs (AMD EPYC).", "Our DFT code, DD-RSH-CAM single point (3 atoms, 7×7×7 k-mesh): 20 s on 16 vCPUs (AMD EPYC).", "Our DFT code, DD-RSH-CAM's screened stand-in single point with band energies (3 atoms, 7×7×7 k-mesh, bands at 5 k-points): 39 s on 16 vCPUs (AMD EPYC).", "Our DFT code, r²SCAN single point (3 atoms, 6×6×6 k-mesh): 4 s on 4 vCPUs (Intel Xeon 6975P-C).", "Our DFT code, HSE06 single point with band energies (3 atoms, 7×7×7 k-mesh, bands at 5 k-points): 44 s on 16 vCPUs (AMD EPYC).", "Our DFT code, r²SCAN single point with band energies (3 atoms, 7×7×7 k-mesh, bands at 4 k-points): 5 s on 4 vCPUs (AMD EPYC).", "Our DFT code, r²SCAN DFPT Γ-point phonons, permittivity and Born charges with their ground state (3 atoms, 7×7×7 k-mesh, further k-points of its own for the field's response): 8 s on 4 vCPUs (AMD EPYC).", "pydefect, finite-size charge corrections, 22 runs: 2 to 3 s each on 4 vCPUs, summing to 56 s.", "Its runs, timed or not, include those on the perfect crystal, and the semilocal search for the defect's structures."]}}